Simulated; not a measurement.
{"formula": "Pm6ReO12", "space_group": "R-3", "property": "relaxed structure and formation energy", "method": {"name": "r²SCAN", "program": "our DFT code", "known_error": "On compounds of trivalent lanthanides with 4f in the core in our tests, it missed measured volumes by 1.5% and five formation enthalpies by 0.1 eV per atom on average. Its competing phases and elements may have used any of our builds. Put on one zero, their energies agreed within 0.13 meV per atom in nine of ten, but about one magnetic run in fifty ended in another state."}, "notes": ["A learned potential took the relaxation's first steps, and DFT finished it. No distortion of lower symmetry was looked for, except any that an order of spins or orbitals brings, so the crystal may be unstable against one.", "The values with spin–orbit coupling rest on a further run, with no atom moved and the spins started along c. All the others leave it out. In our tests on six compounds, our DFT code and VASP differed by 0.01 eV per atom on average in the coupling's effect on the formation energy.", "The hull is built from a list of measured and predicted phases of these elements, in the same method. Most of those were relaxed by a learned potential and then loosely by DFT, which in a few left the potential's cell as it was.", "The density takes Pm's mass number as 145.", "A label such as O1 counts that element's sites, in the structure's order.", "The formation energy is relative to double hcp Pm, hcp Re and O₂ molecules.", "Our list of phases has no other structure of this formula, so none was compared.", "Pm is calculated as trivalent, with its 4f electrons held in the core, so their moment and levels are left out. Its PAW file is pslibrary's, regenerated with an added f projector that was set by agreement with VASP.", "Holding 4f in the core leaves false steps in formation energy from one lanthanide to the next. In our tests against measurement, and relative to La₂O₃, the sesquioxides in plain r²SCAN are bound too weakly by 0.4 eV for each Pr, 0.25 for Nd and 0.1 for Sm, and too strongly by up to 0.1 for Tb to Er and 0.2 for Tm. Gd's and Lu's, with 4f in the valence, are 0.15 and 0.2 too weak on that scale. The steps are smaller in alloys. The energy above the hull mostly cancels these steps. A frozen 4f shell overstates the lanthanides' contraction. In our r²SCAN tests against measured cells, insulators' volumes were typically 2% too large with Pr or Nd and 1 to 2% too small with Dy to Tm, against 0.5% too large with Y, La or Lu.", "Promethium has no stable isotope, so this crystal is radioactive.", "Its values with spin–orbit coupling are our DFT code's without it, plus the changes that VASP finds in r²SCAN, since our DFT code can't add it with our PAW files that hold 4f electrons in the core.", "The magnetic orders were compared without spin–orbit coupling, which is strong on Re, and can change which is lowest.", "r²SCAN can choose the wrong magnetic order, or give one to a crystal that really has none."], "caution": "Some of these results are doubtful; see the notes after them.", "structure": {"cell": {"a": 10.067, "c": 9.623}, "sites": [["Pm", "18f", 0.0458, 0.2564, 0.6454], ["Re", "3a", 0, 0, 0], ["O", "18f", 0.0364, 0.2257, 0.4028], ["O", "18f", 0.0404, 0.1803, 0.8931]], "relaxed_in": "r²SCAN", "before_relaxation": {"source": "a calculated one from the Open Quantum Materials Database", "space_group": "R-3", "cell": {"a": 10.036, "c": 9.604}, "sites": [["Pm", "18f", 0.0455, 0.2565, 0.6452], ["Re", "3a", 0, 0, 0], ["O", "18f", 0.0364, 0.2247, 0.4023], ["O", "18f", 0.0398, 0.1814, 0.891]]}}, "values": {"formation_energy_eV_per_atom": -3.324, "energy_above_hull_meV_per_atom": 8, "band_gap_eV": 0.46, "gap_is_direct": false, "least_direct_gap_eV": 0.47, "density_g_per_cm3": 7.36, "volume_Å3_per_atom": 14.82, "magnetic_order_without_4f_moments": "ferromagnetic", "kind_of_order_is_decided_in_this_method": false, "net_moment_without_4f_moments_μB_per_formula_unit": 1.0, "formation_energy_with_spin_orbit_eV_per_atom": -3.313, "band_gap_with_spin_orbit_eV": 0.39, "dimensions_of_bonding": 3, "is_polar": false, "nearest_neighbours_Å": {"Re–O": 1.94, "Pm–O": 2.28}, "neighbours": {"Pm": "7 O at 2.28 to 2.70 Å", "Re": "6 O at 1.94 Å [ReO₆ octahedron, angles 85 to 95°]", "O1": "4 Pm at 2.28 to 2.35 Å", "O2": "1 Re at 1.94 Å and 3 Pm (1 at 2.50, 1 at 2.51 and 1 at 2.70 Å)"}, "shortest_distances_of_other_pairs_Å": {"Pm–Pm": 3.68, "Pm–Re": 3.68}, "lowest_mixture_of_other_formulas": [{"formula": "Pm2O3", "space_group": "Ia-3", "share_of_atoms": 0.439, "formation_energy_eV_per_atom": -3.675, "structure_is_from": "the Materials Project"}, {"formula": "Pm3ReO8", "space_group": "P2_1/c", "share_of_atoms": 0.421, "formation_energy_eV_per_atom": -3.078, "structure_is_by_analogy": true}, {"formula": "Pm2ReO5", "space_group": "I4/m", "share_of_atoms": 0.14, "formation_energy_eV_per_atom": -3.026, "structure_is_by_analogy": true}], "energy_above_that_mixture_meV_per_atom": 8}, "notes_on_the_results": {"notes": ["Through its 7 O, Pm shares edges with 8 Pm and 1 Re, and corners with 2 Pm and 1 Re. Through its 6 O, Re shares edges with 6 Pm, and corners with 6 Pm.", "The relaxed crystal is itself among the listed phases, one built by analogy with a form of Ho₆ReO₁₂.", "The magnetic order is undecided, since the lowest states are too close to rank with confidence.", "The band gap is indirect, from a point near k = (0.01, 0, 0.24) to the zone-boundary point k = (0.5, 0, 0.5). Both edges of the gap belong to the majority spin. The least direct gap within one spin lies at the zone-boundary point k = (0.5, 0, 0.5). Here k is in the reciprocal axes of the conventional cell.", "In VASP's r²SCAN, the gap with spin–orbit coupling is 0.42 eV, against 0.49 eV without it.", "Without a U, the gap in r²SCAN of a compound with moments on an open d shell can be several times too narrow."]}, "run_times": {"relaxation_and_ground_state": ["The learned potential PET-OMat, first guess at the structure, which DFT may not use (19 atoms): 11 s on 4 vCPUs (AMD EPYC).", "Our DFT code, r²SCAN single point, 4 runs (19 atoms): from 15 s (54 k-points, light settings) to 27 s (4×4×4 k-mesh, spin-polarised, light settings) on 4 vCPUs (Intel Xeon), summing to 88 s.", "Our DFT code, r²SCAN single point, 5 runs (spin-polarised): from 13 s (19 atoms, 160 k-points) to 80 s (38 atoms, 80 k-points) on 16 vCPUs (Intel Xeon), summing to 3.1 min.", "Our DFT code, r²SCAN relaxation (19 atoms, 81 k-points, spin-polarised, 6 steps): 16 s on 16 vCPUs (Intel Xeon).", "Our DFT code, r²SCAN single point with band energies, 2 runs (19 atoms, 160 k-points, spin-polarised): 12 s (bands at 32 k-points) and 34 s (bands at 92 k-points) on 16 vCPUs (Intel Xeon)."]}}